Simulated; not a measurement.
{"formula": "CsBePO4", "space_group": "Pnma", "property": "electric field gradients and quadrupole couplings", "method": {"name": "r²SCAN", "program": "dft", "known_error": "In our tests on 74 crystals, 83 quadrupole couplings of various elements lay typically 10% from the measured ones, and within 25% four times in five, though small ones can be far off."}, "notes": ["The gradients are for atoms at rest. Vzz is the tensor's principal value of largest size. A coupling is the size of eQVzz/h, for the isotope's tabulated quadrupole moment Q (Stone, IAEA, INDC(NDS)-0833, 2021). A site's number counts its element's sites in the structure's order.", "The remaining notes are on the crystal's structure and ground state.", "The gap in r²SCAN is typically 20 to 30% too narrow, by our tests."], "values": {"sites": {"Cs": {"Vzz_1e21_V_per_m2": 3.08, "asymmetry": 0.68, "isotope": "133Cs", "quadrupole_coupling_size_MHz": 0.255, "highest_NQR_line_MHz": 0.052}, "Be": {"Vzz_1e21_V_per_m2": -0.094, "asymmetry": 0.38, "isotope": "9Be", "quadrupole_coupling_size_MHz": 0.12, "highest_NQR_line_MHz": 0.062}, "P": {"Vzz_1e21_V_per_m2": 0.57, "asymmetry": 0.54}, "O1": {"Vzz_1e21_V_per_m2": 10.3, "asymmetry": 0.01, "Vzz_axis": "along a (along its bonds to Be and P)", "isotope": "17O", "quadrupole_coupling_size_MHz": 6.36, "highest_NQR_line_MHz": 1.91}, "O2": {"Vzz_1e21_V_per_m2": 10.3, "asymmetry": 0.0, "Vzz_axis": "along its bonds to Be and P", "isotope": "17O", "quadrupole_coupling_size_MHz": 6.37, "highest_NQR_line_MHz": 1.91}, "O3": {"Vzz_1e21_V_per_m2": 9.68, "asymmetry": 0.13, "Vzz_axis": "towards a neighbouring P", "isotope": "17O", "quadrupole_coupling_size_MHz": 5.99, "highest_NQR_line_MHz": 1.79}}}, "structure": {"cell": {"a": 8.682, "b": 5.152, "c": 8.885}, "sites": [["Cs", "4c", 0.0069, 0.25, 0.1992], ["Be", "4c", 0.3243, 0.25, 0.911], ["P", "4c", 0.1841, 0.25, 0.583], ["O", "4c", 0.0093, 0.25, 0.5972], ["O", "4c", 0.2572, 0.25, 0.7394], ["O", "8d", 0.2394, 0.0077, 0.4973]], "relaxed_in": "r²SCAN", "starting_structure": "a measured one from the Crystallography Open Database"}, "ground_state": {"method": "r²SCAN", "program": "dft", "energy_above_hull_meV_per_atom": 0, "magnetic_order": "none"}, "notes_on_the_results": {"notes": ["By Löwdin's projections, O1's p orbital along the axis of Vzz holds 1.53 electrons, and the two across it 1.78 each on average; O2's p orbital along the axis of Vzz holds 1.53 electrons, and the two across it 1.78 each on average; O3's p orbital along the axis of Vzz holds 1.53 electrons, and the two across it 1.77 each on average. These counts move charge from anions to cations, so they compare only between sites with like neighbours, and to about 0.03 electron. In our tests such counts followed large changes of a gradient, but not always those of about 10%."]}, "run_times": {"this_property": ["r²SCAN single point with electric field gradients (28 atoms, 90 k-points): 8 s on 16 vCPUs (AMD EPYC).", "r²SCAN single point (28 atoms, 90 k-points): 12 s on 16 vCPUs (AMD EPYC).", "Together these used 5.3 vCPU-minutes."]}}